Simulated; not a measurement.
{"formula": "Cd3Mn2Te5", "space_group": "I-4m2", "property": "lattice thermal conductivity", "of": {"temperature_K": 600}, "method": {"name": "the phonons' Boltzmann equation with three-phonon, four-phonon and isotope scattering but none by spins, and wave-like tunnelling between branches, on forces from r²SCAN+rVV10", "program": "The DFT code, phono3py 4.13 and FourPhonon 1.3, with our own scripts for the force constants", "known_error": "In our tests near 300 K, some in PBEsol, crystals that were too anharmonic for this method or had imaginary modes came out at 0.3 to 4 times the measured value."}, "notes": ["The crystal is taken as perfectly ordered, and any mixing of its elements on one kind of site, as in a solid solution, would usually lower the conductivity, and greatly if their masses differ widely.", "An element's sites are numbered in the order in which the structure lists them.", "Wavevectors q are in the reciprocal axes of the conventional cell.", "The values leave out spin–orbit coupling.", "The remaining notes are on the crystal's structure and ground state.", "Without a U, the gap in r²SCAN+rVV10 of a compound with moments on an open d shell can be several times too narrow.", "With spin–orbit coupling a gap in r²SCAN+rVV10 is usually too narrow, so it needn't be nearer the real one than the gap without.", "r²SCAN+rVV10 can choose the wrong magnetic order, or give one to a crystal that really has none."], "caution": "Some of these results are doubtful; see the notes after them.", "values": {"conductivity_W_per_m_K": null}, "structure": {"cell": {"a": 4.543, "c": 32.017}, "sites": [["Cd", "2a", 0, 0, 0], ["Cd", "4e", 0, 0, 0.1981], ["Mn", "4e", 0, 0, 0.401], ["Te", "2c", 0, 0.5, 0.25], ["Te", "4f", 0, 0.5, 0.0522], ["Te", "4f", 0, 0.5, 0.6459]], "relaxed_in": "r²SCAN+rVV10", "starting_structure": "a calculated one, made by putting other elements into a structure from the Materials Project or the Crystallography Open Database and relaxing it with the learned potential PET-OMat"}, "ground_state": {"method": "r²SCAN+rVV10", "program": "dft", "energy_above_hull_meV_per_atom": 12, "magnetic_order": "antiferromagnetic"}, "notes_on_the_results": {"notes": ["The conductivity isn't settled, since in displacements as large as thermal motion's at 600 K the cubic forces are 33.7% of the harmonic ones, and we trust force constants of the lattice at rest only up to 30%. Its phonons' widths are on average 5.3% of their frequencies. The fitted force constants give no imaginary phonon.", "The solution itself came to 1.51 W/(m K), as a mean over directions. That and the figures below may be far off, and count as no values. In our tests, crystals that were too anharmonic mostly came out at 0.4 to 0.9 times their measured conductivities, but CuI at 4 times. The force constants were fitted to the forces in 64 randomly displaced supercells, with Born charges found by perturbation theory with PBEsol+U, on the crystal as relaxed in that, with a U of 3.9 eV on Mn.", "By direction, the solution came to 1.61 W/(m K) in the plane of a and b, and 1.31 along c.", "The forces are those of the antiferromagnetic state that was calculated, at 0 K. Its spins then have less symmetry than the crystal, so the fit averages the force constants over their domains, and misses the harmonic forces by 0.8%. Heat that the spins carry is left out, and so is their scattering of phonons. That scattering would lower the lattice's part, above all where the spins are disordered. In our test at 300 K, MnF₂, MnO and MnTe, and NiO and Fe₂O₃ with a U, came out at 0.7 to 1.4 times their measured conductivities, but Cr₂O₃ at 3.4 times.", "The heat capacity is 1.24 MJ/(m³ K). In displacements as large as classical thermal motion's, the cubic forces are 34% of the harmonic ones. The strongest bonds set that figure, which says little of a loosely held atom. Over all the modes, most of which carry little heat, the phonons' widths are on average 5.3% of their frequencies, and would be 2.4% without four-phonon scattering. Four-phonon collisions make 42% of the scattering of those that carry the heat.", "Half of the heat is carried by phonons below 23 cm⁻¹, and nine tenths below 65, in a spectrum that reaches 203 and whose widest gap runs from 164 to 179. Half is carried by free paths of over 47 nm, in modes that hold 0.70% of the heat capacity. Half is carried by phonons that are faster than 1.6 km/s, and half by those that live longer than 30 ps. These medians follow whichever modes still carry the heat, so more scattering can raise them.", "By frequency, in steps of 10 cm⁻¹ from zero, the shares of the heat are 12, 30, 27, 10, 5, 4, 2, 2, 2 and 2%, with 4% above 100. By branch, counted from the lowest at each wavevector, the first 6 carry 22, 25, 18, 7, 3 and 2%, and the other 24 together 22%.", "These are the 8 modes with the largest shares of the heat on this mesh of 1,014 wavevectors, each with its number of equivalent wavevectors, its frequency, speed and lifetime, and their joint share: branch 2 at q = (1/13, 0, 1/3), ×8, 9 cm⁻¹, 1.6 km/s, 150 ps, 4.6%; branch 3 at q = (1/13, 0, 1/3), ×8, 24 cm⁻¹, 3.4 km/s, 30 ps, 4.3%; branch 2 at q = (1/13, 0, 0), ×4, 11 cm⁻¹, 1.9 km/s, 96 ps, 2.8%; branch 3 at q = (1/13, 0, 0), ×4, 19 cm⁻¹, 3.2 km/s, 34 ps, 2.8%; branch 3 at q = (0, 0, 1/3), ×2, 11 cm⁻¹, 3.1 km/s, 140 ps, 2.6%; branch 1 at q = (1/13, 1/13, 1/3), ×8, 13 cm⁻¹, 1.7 km/s, 82 ps, 2.6%; branch 1 at q = (1/13, 0, 1/3), ×8, 9 cm⁻¹, 1.3 km/s, 110 ps, 2.3%; branch 2 at q = (2/13, 0, 1/3), ×8, 19 cm⁻¹, 1.9 km/s, 65 ps, 2.1%. The modes nearest Γ also stand for the longer waves that the mesh misses, so their shares, and those of the lowest frequencies, depend on the mesh. The four-phonon rates are sampled at random, so the lifetime and share of a mode that is scattered mostly that way can be far off.", "It would be 112% higher without four-phonon scattering, the same with one isotope of each element, and the same by relaxation times, which treat every collision as resisting the flow. The rise without four-phonon scattering is more than those collisions' share suggests, partly since it rests on modes with little other scattering, which are sampled coarsely. Tunnelling between modes gives 8% of it, or 0.12 W/(m K), which is left out of the shares of the heat above. Our own correction for the longest sound waves, which phono3py's mesh samples poorly, gives 11% of the conductivity. In grains of 100 nm, whose walls scatter every phonon, it is 1.00 W/(m K), or 66% as much. That includes 0.13 W/(m K) of tunnelling, which was calculated again with the walls' scattering added to the modes' widths. Of the heat in those grains, tunnelling aside, half is carried below 29 cm⁻¹ and nine tenths below 84, and the lowest three branches carry 51%. With tunnelling, the conductivity within such a grain is 1.10 W/(m K) along a, 1.10 along b and 0.80 along c. Tunnelling isn't calculated again for the mean values without four-phonon scattering and with one isotope of each element, but is held at 0.12 W/(m K).", "By the fitted force constants, the lowest optical mode at Γ is 28 cm⁻¹, moving the atoms mostly perpendicular to c, with 51% of its kinetic energy on Cd (26% on Cd1 and 25% on Cd2) and 48% on Te (24% on Te2 and 17% on Te1); and the lowest mode of the waves that double the cell, at the zone-boundary point q = (0, 0, 1), is 16 cm⁻¹, moving the atoms mostly perpendicular to c, with 55% of its kinetic energy on Te (24% on Te3 and 18% on Te1) and 39% on Cd (38% on Cd2). Under 40 cm⁻¹ the fit can be off by tens of cm⁻¹, and can hide a weak instability. A mode can be low because its atoms are heavy, so these shares needn't show which atom is held most loosely.", "At 600 K its phonons are strongly damped. Heat then also shifts their frequencies, which is left out, and can change the value by a third or more.", "Its harmonic spectrum, by frozen waves, leaves it unsettled whether any mode is imaginary.", "The remaining notes are on the crystal's structure and ground state.", "The ground state's band edges weren't searched for again with spin–orbit coupling, so its gap with that may be too wide."]}, "run_times": {"this_property": ["Drawing of randomly displaced supercells: 2 s on 4 vCPUs (AMD EPYC).", "r²SCAN+rVV10 single point, 68 runs (spin-polarised): from 16 s (60 atoms, 3 k-points) to 5.8 min (60 atoms, 12 k-points) on 16 vCPUs, summing to 97 min.", "PBEsol+U single point (20 atoms, 20 k-points, spin-polarised): 37 s on 4 vCPUs (Intel Xeon).", "PBEsol+U single point (20 atoms, 60 k-points, spin-polarised): 24 s on 16 vCPUs (Intel Xeon).", "PBEsol+U relaxation (20 atoms, 20 k-points, spin-polarised, 5 steps): 34 s on 16 vCPUs (Intel Xeon).", "PBEsol+U single point with band energies, 2 runs (20 atoms, 60 k-points, spin-polarised): 25 s (bands at 11 k-points) and 47 s (bands at 38 k-points) on 16 vCPUs (Intel Xeon).", "PBEsol+U DFPT permittivity and Born charges with their ground state (20 atoms, 48 k-points, 140-point k-mesh for the density and further k-points of its own for the field's response, spin-polarised): 5.1 min on 32 vCPUs (Intel Xeon).", "phono3py and FourPhonon, phonon Boltzmann transport with three-phonon scattering and randomly sampled four-phonon processes, after a fit of force constants to given forces (10 atoms, 1,014 three-phonon q-points): 4.8 min on 16 vCPUs (AMD EPYC).", "Together these used 30 vCPU-hours."]}}